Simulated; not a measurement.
{"formula": "HfNi3P2", "space_group": "C2/m", "property": "electric field gradients and quadrupole couplings", "method": {"name": "r²SCAN", "program": "our DFT code", "known_error": "In our tests on 74 crystals, 83 quadrupole couplings of various elements lay typically 10% from the measured ones, and within 25% four times in five, though small ones can be far off."}, "notes": ["The gradients are for atoms at rest. Vzz is the tensor's principal value of largest size. A coupling is the size of eQVzz/h, for the isotope's tabulated quadrupole moment Q (Stone, IAEA, INDC(NDS)-0833, 2021). A site's number counts its element's sites in the structure's order.", "Spin–orbit coupling is left out, which can move the gradients at and beside Hf. In our tests it moved some heavy elements' by next to nothing, and Bi's in Bi₂Se₃ by over half."], "caution": "Some of these results are doubtful; see the notes after them.", "values": {"sites": {"Hf1": {"Vzz_1e21_V_per_m2": 17.1, "asymmetry": 0.58, "Vzz_axis": "at 55° to its shortest bond (to P)", "isotope": "177Hf", "quadrupole_coupling_size_MHz": 1390, "highest_NQR_line_MHz": 287}, "Hf2": {"Vzz_1e21_V_per_m2": 8.26, "asymmetry": 0.95, "Vzz_axis": "at 76° to its shortest bond (to P)", "isotope": "177Hf", "quadrupole_coupling_size_MHz": 673, "highest_NQR_line_MHz": 130}, "Ni1": {"Vzz_1e21_V_per_m2": -6.04, "asymmetry": 0.56, "isotope": "61Ni", "quadrupole_coupling_size_MHz": 23.7, "highest_NQR_line_MHz": 12.4}, "Ni2": {"Vzz_1e21_V_per_m2": -4.63, "asymmetry": 0.24, "isotope": "61Ni", "quadrupole_coupling_size_MHz": 18.1, "highest_NQR_line_MHz": 9.16}, "Ni3": {"Vzz_1e21_V_per_m2": 1.38, "asymmetry": 0.53, "isotope": "61Ni", "quadrupole_coupling_size_MHz": 5.42, "highest_NQR_line_MHz": 2.83}, "Ni4": {"Vzz_1e21_V_per_m2": 1.16, "asymmetry": 0.83, "isotope": "61Ni", "quadrupole_coupling_size_MHz": 4.54, "highest_NQR_line_MHz": 2.52}, "Ni5": {"Vzz_1e21_V_per_m2": 2.34, "asymmetry": 0.61, "isotope": "61Ni", "quadrupole_coupling_size_MHz": 9.17, "highest_NQR_line_MHz": 4.86}, "P1": {"Vzz_1e21_V_per_m2": -0.6, "asymmetry": 0.24}, "P2": {"Vzz_1e21_V_per_m2": -1.61, "asymmetry": 0.79}, "P3": {"Vzz_1e21_V_per_m2": -1.76, "asymmetry": 1.0}}}, "structure": {"cell": {"a": 14.555, "b": 3.579, "c": 8.899, "beta": 105.97}, "sites": [["Hf", "2a", 0, 0, 0], ["Hf", "4i", 0.1527, 0, 0.6985], ["Ni", "2d", 0, 0.5, 0.5], ["Ni", "4i", 0.0399, 0, 0.3342], ["Ni", "4i", 0.2178, 0, 0.3922], ["Ni", "4i", 0.3218, 0, 0.0333], ["Ni", "4i", 0.3736, 0, 0.7922], ["P", "4i", 0.1978, 0, 0.1343], ["P", "4i", 0.3605, 0, 0.5402], ["P", "4i", 0.4633, 0, 0.2079]], "relaxed_in": "r²SCAN", "starting_structure": "a calculated one from the Alexandria database"}, "ground_state": {"method": "r²SCAN", "program": "our DFT code", "energy_above_hull_meV_per_atom": 27, "magnetic_order": "none"}, "notes_on_the_results": {"notes": ["The gradient at Ni1, Ni2, Ni3, Ni4 and Ni5 is less sure than the known error says. In our repeats of gradients over 0.3 × 10²¹ V/m² that passed our other checks, our DFT code's and VASP's sizes differed by over a quarter at 17 of 48 sites of Ni and 12 of 44 of Ir, against 4% of all others.", "At Ni1, Ni2, Ni3, Ni4, Ni5, P1, P2 and P3, a coarser mesh of k-points may change the gradient by up to a quarter, or by 0.04 × 10²¹ V/m² where it is small.", "Where the asymmetry is near 1, Vzz's sign and axis say little."]}, "run_times": {"this_property": ["Our DFT code, r²SCAN single point with electric field gradients, 2 runs (18 atoms): 37 s (432 k-points) and 83 s (972 k-points) on 16 vCPUs (AMD EPYC)."]}}